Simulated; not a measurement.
{"formula": "CuBSe2", "space_group": "I-42d", "property": "point defect", "of": {"defect": "Be on B's site"}, "method": {"name": "r²SCAN supercell at one k-point, searched from several starting structures in PBEsol, corrected for its size, and set against HSE06's band edges", "program": "VASP 6.6.1, with our DFT code for the band edges and the permittivity, and pydefect 0.10.1 for the correction", "known_error": "Twenty-four acceptors' levels were 0.26 eV from measured ones on average, and mostly too deep; formation energies were 0.5 eV off for Schottky and Frenkel pairs, nearly all in halides, and a like calculation of neutral oxygen vacancies was 0.8 eV off."}, "notes": ["Charges from +1 to −1 were calculated, in a supercell of 48 atoms whose images lie 9.7 Å apart. There, at one mean-value k-point, away from Γ, VASP relaxed six defect structures with PBEsol, and then, with r²SCAN, the best at each charge that the defect held. A relaxation stops, often at its first step in the second functional, once it is predicted to gain under 4 meV more in the first or 8 meV in the second, and that gain is counted. One that runs out of steps may have up to 50 meV left. The size correction (after Kumagai and Oba) uses a static permittivity of 9.9.", "Only the nearest neighbours are listed, so longer bonds may be left out.", "The remaining notes are on the crystal's structure and ground state.", "r²SCAN puts Cu's and Ag's filled d levels too high, so such a compound's gap is typically 0.6 to 1.1 eV too narrow, and can close."], "caution": "Some of these results are doubtful; see the notes after them.", "structure": {"cell": {"a": 5.287, "c": 9.67}, "sites": [["Cu", "4a", 0, 0, 0], ["B", "4b", 0, 0, 0.5], ["Se", "8d", 0.2963, 0.25, 0.125]], "relaxed_in": "r²SCAN", "starting_structure": "a calculated one from the Materials Project"}, "values": {"host_band_gap_eV": 2.39, "stable_charges": [0, -1], "transition_levels": [{"charges": "0/-1", "above_valence_band_eV": 0.07, "below_conduction_band_eV": 2.33, "kind": "shallow acceptor"}], "formation_energy_with_fermi_level_at_valence_band_top_eV": {"0": 0.44, "-1": 0.51}, "formation_energy_with_fermi_level_in_mid_gap_eV": -0.69, "growth_for_these_energies": {"favours_the_defect": "most", "chemical_potentials_from_elements_at_0_K_eV": {"Be": -1.77, "B": -0.37}, "in_equilibrium_with": ["the phases into which the crystal would decompose, in its place", "solid Cu₃BSe₄ from Alexandria", "solid BeSe from the Materials Project"]}}, "ground_state": {"method": "r²SCAN", "program": "our DFT code", "energy_above_hull_meV_per_atom": 42, "magnetic_order": "none"}, "notes_on_the_results": {"notes": ["Aligned by the mean electrostatic potential, HSE06's valence-band top lies 0.58 eV below r²SCAN's, and its conduction-band bottom 0.10 eV above r²SCAN's, whose gap is 1.72 eV with the supercell's settings. Unless it is said below, a deep level stays put while those edges move, so its depth changes by that edge's shift.", "The level (0/−1) is shallow: no deeper state of its hole was found by a search that began in PBEsol, and a hydrogen-like model with a calculated band mass of 0.47 free-electron masses binds it by roughly 0.065 eV.", "At a charge of −1, it has 4 Se at 2.19 Å, where B had 4 Se at 2.09 Å.", "These energies put the crystal 42 meV per atom above its competing phases of other formulas, so it is taken as level with them, which narrows the chemical potentials' range or fixes them.", "With the Fermi level at the valence-band top, the formation energy is 1.08 eV at a charge of +1. By these runs that charge is never stable, and in a larger cell the defect may not keep it.", "With the Fermi level less than 1.88 eV below the conduction-band bottom its energy is below zero, so it would form until it had pushed the Fermi level back."]}, "run_times": {"this_property": ["Our DFT code, r²SCAN single point (8 atoms, 75 k-points): 4 s on 4 vCPUs (AMD EPYC).", "Our DFT code, HSE06 single point with band energies (8 atoms, 75 k-points, bands at 2 k-points): 17 s on 16 vCPUs (AMD EPYC).", "Our DFT code, r²SCAN single point with band energies (8 atoms, 147 k-points, bands at 4 k-points): 13 s on 4 vCPUs (AMD EPYC).", "Our DFT code, r²SCAN DFPT Γ-point phonons, permittivity and Born charges with their ground state (8 atoms, 5×5×5 k-mesh, 5×5×5 k-mesh for the density and further k-points of its own for the field's response): 31 s on 16 vCPUs (Intel Xeon).", "pydefect, finite-size charge corrections, 6 runs: 2 s each on 4 vCPUs (Intel Xeon), summing to 12 s.", "Its runs, timed or not, include those on the perfect crystal, and any on an element, but not those behind its hull of competing phases."]}}